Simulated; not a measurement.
{"formula": "KAuIn3", "space_group": "I4mm", "property": "optical response and colour of a metal", "method": {"name": "r²SCAN", "program": "dft", "known_error": "In our tests on 21 metals, its reflectance near 633 nm missed the measured one by 4 percentage points in the median, but by 19 to 28 in copper, TiN and AuAl₂, and in an earlier test by 38 in VN."}, "notes": ["The spectrum is that of independent particles, without local fields or spin–orbit coupling. The free electrons' damping isn't calculated, but taken as 0.1 eV. The transitions between bands are smeared by 0.1 eV, and their lifetimes, which would smooth peaks and dips, are left out.", "A reflectance is a flat surface's at normal incidence, and the colour is that of its mirror reflection in daylight. They and ε are means over polarisations. The film is free-standing and has that mean ε, and the sunlight is AM1.5G. The sphere is far smaller than the wavelength, and a value for a range is a mean over photon energy. The dip is the lowest clear local minimum from 390 to 750 nm, and its place is only rough.", "r²SCAN puts the filled d bands of Au too high, so any transitions from them begin too low, in a true metal by some tenths of an eV.", "The lowest plasmon is taken as the first energy at which ε₁ rises through zero with an ε₂ under 2, or under 5 if that zero is sharp. The strongest peak of energy loss can lie far higher. Over 8 eV ε₁ often grazes zero, so the plasmon can be many eV wide, and another zero could have counted. Its energy hasn't been tested against measurement."], "values": {"unscreened_plasma_energy_of_free_electrons_eV": 5.44, "least_unscreened_plasma_energy_over_polarisations_eV": 4.86, "polarisation_of_plasmon_and_onset": "across c", "lowest_plasmon_eV": 9.62, "interband_onset_eV": null, "reflectance_percent": {"450 nm": 59, "550 nm": 61, "633 nm": 64, "650 nm": 65}, "permittivity_at_633_nm": {"ε1": -9.2, "ε2": 14}, "dip_in_reflectance": {"wavelength_nm": 480, "reflectance_percent": 51}, "interband_ε2": {"0.5 eV": 25, "0.75 eV": 18, "1 eV": 25, "1.25 eV": 30, "1.5 eV": 28, "2 eV": 13, "3 eV": 9.8, "5 eV": 3.4}, "plasmonic_quality_−ε1/ε2_at_633_nm": 0.66, "colour_CIELAB": {"L*": 82, "a*": 3, "b*": 3, "C*": 4}, "sunlight_absorbed_by_an_opaque_piece_percent": 35, "daylight_through_a_10_nm_film_percent": 32, "width_of_hyperbolic_range_eV": 0.0, "absorption_of_a_small_sphere_in_water_um2_per_um3": {"400 to 700 nm": 20, "700 to 1350 nm": 4.9}, "mean_interband_ε2_from_800_to_2500_nm": 24}, "structure": {"cell": {"a": 4.802, "c": 12.037}, "sites": [["K", "2a", 0, 0, 0], ["Au", "2a", 0, 0, 0.381], ["In", "2a", 0, 0, 0.6073], ["In", "4b", 0, 0.5, 0.2601]], "relaxed_in": "r²SCAN", "starting_structure": "a calculated one from the Alexandria database"}, "ground_state": {"method": "r²SCAN", "program": "dft", "energy_above_hull_meV_per_atom": 12, "magnetic_order": "none"}, "notes_on_the_results": {"notes": ["The free electrons' plasma energy is 5.44 eV (5.7 across c and 4.9 along c). The plasmon is given for light polarised across c, where the crystal conducts best. With the transitions between bands, the lowest plasmon lies at 9.62 eV, where that polarisation's ε₁ rises through zero and ε₂, with the free electrons' part, is 0.80.", "Up to 8 eV, the mean ε₂ of the transitions between bands has a local peak of 31 at 1.3 eV. For light polarised across c, the ε₂ of the transitions between bands is already over 1 at 0.3 eV, the lowest energy that is looked at, so no onset is given. A clear window, in which it stays under 1 just above the plasmon, is looked for only where the plasmon lies under 5 eV.", "At 633 nm, by axis, ε is −11 + 14i across c and −5.3 + 13i along c. Depending on the polarisation, it reflects 67% across c and 56% along c, a contrast of 11 points.", "Between 0.5 and 5 eV, a small sphere of it in water absorbs with its most prominent peak at 2.48 eV, where its cross-section for each volume is 25 μm² per μm³ and ε is −5.2 + 9.7i for the polarisation that absorbs most. By 5 eV that cross-section has risen further, to 148. The sphere's plasmon needs ε₁ near −3.5 and a small ε₂.", "From 3.47 eV to 3.59 eV, ε₁ is negative for one polarisation and positive for another, and that is the widest of several such stretches. But to count as hyperbolic it has to be larger in size than ε₂ in both, and no such range is 0.05 eV wide. Within that stretch it comes nearest at 3.52 eV, where ε is −6.2 + 6.6i across c and 0.65 + 9.0i along c."]}, "run_times": {"this_property": ["r²SCAN single point with independent-particle optics (5 atoms, 512 k-points, 74 bands, k·p interpolation between the k-points): 27 s on 4 vCPUs (AMD EPYC)."]}}